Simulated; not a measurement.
{"formula": "WO3", "space_group": "P2_1/c", "property": "Seebeck coefficient against doping and temperature", "of": {"carriers": "electrons"}, "method": {"name": "Boltzmann equation at a constant relaxation time, on HSE06's bands with spin–orbit coupling, as our own script fitted them to its levels and r²SCAN's", "program": "The DFT code and BoltzTraP2 26.3.1"}, "notes": ["BoltzTraP2 interpolated the bands from 295 k-points that symmetry leaves distinct, and misses further points near the edges by about 2 meV.", "Each mass is that of one parabolic band with as many electrons and the same conductivity or Seebeck coefficient.", "While one sign of carrier conducts, the coefficient depends on how the relaxation time changes with energy, and not on its length. The second set of values has scattering in proportion to the density of states, which in doped crystals missed measurements by more, nearly always falling short, and sometimes had the wrong sign.", "The highest power factor is sought among the dopings of 10¹⁷ to 10²¹ per cm³ that give the coefficient the carriers' own sign, and leave the Fermi level within 0.5 eV of the gap.", "Doping only moves the Fermi level in the static crystal's bands, which is crude at 10²¹ per cm³. Phonon drag and polarons are left out, and whether the crystal can be so doped or so heated isn't calculated.", "The remaining notes are on the crystal's structure and ground state.", "The gap in r²SCAN is typically 20 to 30% too narrow, by our tests."], "caution": "Some of these results are doubtful; see the notes after them.", "structure": {"cell": {"a": 7.341, "b": 7.554, "c": 10.603, "beta": 133.12}, "sites": [["W", "4e", 0.0331, 0.0301, 0.2807], ["W", "4e", 0.4688, 0.5255, 0.7168], ["O", "4e", 0.0229, 0.2406, 0.7353], ["O", "4e", 0.2134, 0.0106, 0.9951], ["O", "4e", 0.2238, 0.0355, 0.5055], ["O", "4e", 0.2787, 0.5339, 0.2787], ["O", "4e", 0.2801, 0.5336, 0.7807], ["O", "4e", 0.5026, 0.7405, 0.2206]], "relaxed_in": "r²SCAN", "starting_structure": "a measured one from the Crystallography Open Database"}, "values": {"net_doping_per_cm3": [1e+18, 1e+19, 1e+20, 1e+21], "seebeck_coefficient_microvolt_per_K": {"300 K": [-506, -314, -148, -25], "600 K": [-602, -405, -212, -54], "900 K": [-647, -448, -252, -83]}, "seebeck_coefficient_with_scattering_by_density_of_states_microvolt_per_K": {"300 K": [-405, -218, -103, -7], "600 K": [-541, -346, -175, -22], "900 K": [-602, -405, -216, -43]}, "seebeck_coefficient_by_axis_microvolt_per_K": {"best conducting": {"300 K": [-507, -316, -149, -27], "600 K": [-604, -406, -214, -58], "900 K": [-649, -451, -255, -86]}, "second": {"300 K": [-510, -318, -149, -19], "600 K": [-602, -404, -211, -41], "900 K": [-641, -443, -246, -64]}, "third": {"300 K": [-414, -221, -68, -128], "600 K": [-544, -350, -192, -215], "900 K": [-725, -531, -367, -238]}}, "conductivity_over_relaxation_time_1e18_per_ohm_m_s": {"300 K": [0.06, 0.6, 5.9, 52], "600 K": [0.058, 0.58, 5.8, 51], "900 K": [0.056, 0.56, 5.6, 49]}, "conductivity_over_relaxation_time_by_axis_1e18_per_ohm_m_s": {"best conducting": {"300 K": [0.096, 0.96, 9.6, 87], "600 K": [0.095, 0.95, 9.5, 86], "900 K": [0.093, 0.93, 9.2, 84]}, "second": {"300 K": [0.078, 0.78, 7.9, 66], "600 K": [0.077, 0.77, 7.7, 62], "900 K": [0.074, 0.74, 7.3, 58]}, "third": {"300 K": [0.0045, 0.04, 0.2, 1.7], "600 K": [0.0022, 0.021, 0.16, 3.3], "900 K": [0.0022, 0.021, 0.21, 5.2]}}, "fermi_level_above_the_conduction_band_bottom_eV": {"300 K": [-0.07, -0.01, 0.07, 0.33], "600 K": [-0.22, -0.1, 0.04, 0.33], "900 K": [-0.38, -0.2, -0.01, 0.31]}, "conductivity_mass_in_electron_masses": {"300 K": [0.47, 0.47, 0.48, 0.55], "600 K": [0.48, 0.48, 0.49, 0.56], "900 K": [0.5, 0.5, 0.51, 0.57]}, "seebeck_mass_in_electron_masses": {"300 K": [1.1, 1.1, 1.3, 0.82], "600 K": [1.2, 1.2, 1.2, 0.92], "900 K": [1.1, 1.1, 1.1, 0.97]}, "highest_power_factor_over_relaxation_time_1e10_W_per_m_K2_s": {"300 K": 13, "600 K": 28, "900 K": 43}, "doping_at_that_power_factor_per_cm3": {"300 K": 1e+20, "600 K": 2e+20, "900 K": 3e+20}, "seebeck_coefficient_at_that_power_factor_microvolt_per_K": {"300 K": -138, "600 K": -160, "900 K": -162}, "gap_of_these_bands_eV": 2.85}, "ground_state": {"method": "r²SCAN", "program": "dft", "energy_above_hull_meV_per_atom": 0, "magnetic_order": "none"}, "notes_on_the_results": {"notes": ["The bands are r²SCAN's, corrected by a fit to HSE06's own levels at 36 k-points. Near the edges the fit misses a point that is left out of it by about 2 meV, on average.", "The bands have a gap of 2.85 eV, against a gap of 1.96 eV in r²SCAN with spin–orbit coupling.", "Within 0.3 eV of their bottom, the conduction bands have minima at Γ (one valley) and at the zone-boundary point k = (0, 0, 0.5) (one valley, 0.07 eV higher). Here k is in the reciprocal axes of the conventional cell. Valleys with a barrier of under 15 meV between them count as one.", "The values without an axis are for grains of all orientations side by side. In so low a symmetry the axes are the conductivity's principal ones, which are found anew at each doping and temperature. It can conduct under 5% as well along the third as it does at best, so the coefficient there is of little use."], "on_the_method": {"known_error": "In our only tests with gaps over 1 eV in r²SCAN, on three oxides and TiCoSb, whose gaps reach 2.2 eV, it fell short of all 14 measured coefficients, typically by a third."}}, "run_times": {"this_property": ["r²SCAN+SOC single point with band energies, 9 runs (32 atoms, 3×3×3 k-mesh): from 19 s (bands at 4 k-points) to 75 s (bands at 50 k-points) on 16 vCPUs (AMD EPYC), summing to 7.5 min.", "Gaussian-process model of a hybrid's correction to the bands, 3 runs: 2 to 3 s each on 4 vCPUs (AMD EPYC), summing to 7 s.", "HSE06+SOC single point with band energies, 5 runs (32 atoms, 12 k-points, bands at 6 k-points, light settings): 1.8 to 2.4 min each on 32 vCPUs (AMD EPYC), summing to 11 min.", "BoltzTraP2, band interpolation and Boltzmann transport (32 atoms, 30 bands, 295 irreducible k-points): 7 s on 4 vCPUs (AMD EPYC).", "BoltzTraP2, band interpolation and search for valleys (32 atoms, 30 bands, 295 irreducible k-points): 3 s on 4 vCPUs (AMD EPYC).", "Together these used 7.9 vCPU-hours."]}}